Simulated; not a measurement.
{"formula": "ScMgZr6", "space_group": "Amm2", "property": "Bader charges", "method": {"name": "r²SCAN, with Bader's analysis of the density", "program": "our DFT code", "known_error": "In our tests on over 100 crystals, our DFT code's and VASP's mean charges of an element differed by 0.01 e in the median, and by about 0.3 e at most, in perchlorates, where our DFT code's match a calculation with all the electrons."}, "notes": ["Sites are numbered by element in the order of the structure's list, and are given only where an element's atoms differ by 0.05 e or more.", "A Bader charge is not an oxidation state: in a salt it's usually smaller, and in an alloy it also counts how the atoms share the space.", "Our own script averages the atoms' charges, and gives any maximum of the density on a bond between two like atoms of a non-metal or metalloid to those atoms.", "Electrons between the atoms, as in an electride, count as an atom's unless the density has a maximum there."], "structure": {"cell": {"a": 5.097, "b": 6.517, "c": 11.235}, "sites": [["Sc", "2a", 0, 0, 0], ["Mg", "2b", 0.5, 0, 0.1661], ["Zr", "2a", 0, 0, 0.4994], ["Zr", "2b", 0.5, 0, 0.6627], ["Zr", "4d", 0, 0.2471, 0.7485], ["Zr", "4e", 0.5, 0.2419, 0.4173]], "relaxed_in": "r²SCAN", "starting_structure": "a calculated one from the Alexandria database"}, "values": {"mean_charges_e": {"Sc": 1.12, "Mg": 1.35, "Zr": -0.41}, "charges_of_unlike_sites_e": {"Zr1": -0.31, "Zr2": -0.27, "Zr3": -0.42, "Zr4": -0.52}, "mean_basin_volumes_Å3": {"Sc": 14.5, "Mg": 7.7, "Zr": 27.4}}, "ground_state": {"method": "r²SCAN", "program": "our DFT code", "energy_above_hull_meV_per_atom": 72, "magnetic_order": "none"}, "run_times": {"this_property": ["Our DFT code, r²SCAN single point with Bader charges (8 atoms, 504 k-points): 53 s on 4 vCPUs (AMD EPYC)."]}}